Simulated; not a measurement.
{"material": "Fm-3m Ag(100) on Fm-3m LaTe(100)", "family": "joints between two conductors", "design": {"substrate": "LaTe", "film": "Ag", "fit": 1}, "method": "One abrupt interface between two stoichiometric slabs in vacuum, at 0 K, with the film strained to the substrate. Indices are on the axes of each space group's standard setting. Each crystal was relaxed beforehand in r²SCAN+rVV10 in VASP. The learned potential PET-MAD ranked its faces and endings, and with D3 chose the arrangement, and but for magnetic metals and some other magnets set the film's thinning and inner displacements and each slab's far face, which DFT holds as they are. r²SCAN+rVV10 in our DFT code (PAW, 480 eV, dipole correction) relaxed up to 6 Å on each side of the interface, and the same atoms of each slab alone, for up to three pairs of endings. The values are those of the pair with the highest work of separation less the cost of its two cuts, which is the potential's less what the bare slabs gain in DFT.", "check_against_measurements": {"summary": "The works were compared with published values for 30 pairs. The 6 pairs of solid elements, whose values rest on estimated surface energies, were 0.27 J/m² off (root mean square), but the 24 of a metal on a carbide, nitride or boride, mostly measured as liquid drops and then raised by 28% (the median by which the solid metals' calculated surface energies exceed their liquids' measured surface tensions), were 1.3 J/m² too high on average, and their differences hardly beat predicting none (1.15 against 1.26 J/m²). The work functions of 41 faces, nearly all of elements, were 0.31 eV off, and 0.11 eV too low on average. Works between other compounds, and the distance, are unchecked. About a fifth of the library was added after this comparison: most of its magnets, ordered alloys and semimetals, every crystal of over 24 atoms, and those with Pr, Nd or a noble gas.", "properties": {"work of separation": {"bar": "missed, with an error in a change of 1.18 J/m², against a bar of 0.45 and 1.44 for predicting no change", "least_change_taken_as_resolved": "1.45 J/m²"}, "contact potential": {"bar": "missed, with an error in a change of 0.41 eV, against a bar of 0.30 and 0.82 for predicting no change", "least_change_taken_as_resolved": "0.45 eV"}}}, "warnings": ["Nothing tests how far the two crystals would react in time, or whether this interface could be grown. Other faces, endings or oxygen contents can give very different values."], "substrate": {"formula": "LaTe", "space_group": "Fm-3m", "lattice_lengths_A": [6.466, 6.466, 6.466], "face": "(100)", "cells_in_the_ending": 1, "outer_planes_before_relaxing": "LaTe, LaTe at 3.2 Å", "on_the_relaxed_bare_face": "each element's outermost atom lies at a depth of 0.0 Å for Te and 0.4 Å for La", "bare_work_function_eV": 2.78}, "film": {"formula": "Ag", "space_group": "Fm-3m", "lattice_lengths_A": [4.083, 4.083, 4.083], "face": "(100)", "cells_in_the_ending": 1, "outer_planes_before_relaxing": "Ag, Ag at 2.0 Å", "note": "The lattice lengths are the unstrained crystal's, and the bare levels the strained film's.", "bare_work_function_eV": 4.32}, "fit": "5 cells of Ag(100) on 2 of LaTe(100), with [031] along [001], in 41.8 Å² and 46 atoms; the film is strained by +0.2% and +0.2% in the plane and −0.3% along its normal", "values": {"work_of_separation_J_per_m2": 1.23, "shortest_distance_across_A": 2.91, "contact_potential_eV": 1.54}, "standard_errors": {}, "definitions": {"work_of_separation_J_per_m2": "The energy to part the interface into two relaxed slabs, with the film still strained.", "shortest_distance_across_A": "The shortest distance between an atom of the substrate and one of the film.", "contact_potential_eV": "The film's work function less the substrate's, on the bare faces that join."}, "search": ["the learned potential PET-MAD, with D3's dispersion, relaxed 32 placings, and has a work of separation of 1.23 J/m² for this one", "LaTe ends, before relaxing and in one cell of its face, in LaTe, LaTe at 3.2 Å"], "other_endings": [], "bonding": "shortest distance across 2.91 Å (Ag–La, the film's atom first); contacts within 1.17 times their covalent radii and 0.7 Å of both atoms' shortest: Ag–La 12.0 per nm² at 2.91–3.37 Å, Ag–Te 9.6 per nm² at 3.14–3.18 Å", "structure": {"cell_A": [[4.572, 4.572, 0.0], [-4.572, 4.572, 0.0], [0.0, 0.0, 35.84]], "symbols": "La Te La Te La Te La Te La Te La Te La Te La Te Ag Ag Ag Ag Ag Ag Ag Ag Ag Ag Ag Ag Ag Ag Ag Ag Ag Ag Ag Ag Ag Ag Ag Ag Ag Ag Ag Ag Ag Ag", "substrate_atoms": 16, "positions_from_the_learned_potential_A": [[-2.27, 6.85, 6.93], [-4.56, 4.56, 6.52], [-4.56, 4.57, 9.85], [-2.28, 6.85, 10.01], [2.27, 2.42, 13.11], [0.02, 0.09, 13.21], [0.01, 0.11, 16.51], [2.3, 2.39, 16.33], [-2.27, 2.28, 6.93], [0.02, 4.56, 6.52], [0.01, 4.57, 9.85], [-2.28, 2.28, 10.01], [-2.25, 2.39, 13.11], [-0.0, 4.7, 13.2], [-0.0, 4.66, 16.51], [-2.29, 2.38, 16.33], [2.75, 3.78, 29.32], [1.84, 5.6, 27.32], [2.75, 3.78, 25.28], [1.84, 5.6, 23.25], [2.71, 3.76, 21.22], [1.87, 5.56, 19.12], [0.92, 7.43, 29.32], [0.01, 0.12, 27.32], [0.92, 7.44, 25.28], [0.01, 0.12, 23.23], [0.94, 7.39, 21.22], [0.01, 0.12, 19.41], [-2.74, 5.61, 29.32], [0.92, 2.86, 27.32], [-2.73, 5.61, 25.28], [0.92, 2.87, 23.25], [-2.69, 5.62, 21.23], [0.88, 2.83, 19.13], [0.01, 4.69, 29.32], [-0.91, 6.52, 27.32], [0.01, 4.69, 25.28], [-0.9, 6.52, 23.25], [0.01, 4.69, 21.15], [-0.86, 6.56, 19.12], [-0.91, 1.95, 29.32], [-1.82, 3.78, 27.32], [-0.9, 1.95, 25.28], [-1.82, 3.79, 23.25], [-0.92, 2.0, 21.22], [-1.86, 3.82, 19.12]], "relaxed_positions_A": [[-2.27, 6.85, 6.93], [-4.56, 4.56, 6.52], [-4.56, 4.57, 9.85], [-2.28, 6.85, 10.01], [2.31, 2.34, 13.14], [0.0, 0.07, 13.21], [0.01, 0.07, 16.53], [2.29, 2.37, 16.36], [-2.27, 2.28, 6.93], [0.02, 4.56, 6.52], [0.01, 4.57, 9.85], [-2.28, 2.28, 10.01], [-2.3, 2.35, 13.14], [0.01, 4.62, 13.2], [0.0, 4.66, 16.5], [-2.27, 2.36, 16.36], [2.75, 3.77, 29.36], [1.84, 5.6, 27.35], [2.75, 3.77, 25.31], [1.84, 5.59, 23.28], [2.71, 3.75, 21.25], [1.87, 5.55, 19.15], [0.92, 7.43, 29.36], [0.01, 0.11, 27.35], [0.93, 7.43, 25.31], [0.01, 0.11, 23.26], [0.94, 7.38, 21.25], [0.01, 0.11, 19.44], [-2.74, 5.6, 29.36], [0.92, 2.85, 27.35], [-2.73, 5.6, 25.31], [0.92, 2.86, 23.28], [-2.69, 5.61, 21.26], [0.88, 2.82, 19.16], [0.01, 4.68, 29.36], [-0.91, 6.51, 27.35], [0.01, 4.68, 25.31], [-0.9, 6.51, 23.28], [0.01, 4.68, 21.17], [-0.86, 6.55, 19.15], [-0.91, 1.94, 29.36], [-1.82, 3.77, 27.35], [-0.9, 1.94, 25.31], [-1.82, 3.78, 23.28], [-0.92, 1.98, 21.26], [-1.85, 3.81, 19.16]], "largest_force_eV_per_A": 0.052}, "run_times": ["structure search with the learned potential PET-MAD and D3 (46 atoms): 56 s on 16 vCPUs (Intel Xeon).", "r²SCAN+rVV10 relaxation of a slab in our DFT code, 3 runs (16 to 46 atoms): 34 to 122 s each on 16 vCPUs (AMD EPYC).", "r²SCAN+rVV10 single point of a slab in our DFT code, 3 runs (16 to 46 atoms): 20 to 77 s each on 16 vCPUs (AMD EPYC)."]}